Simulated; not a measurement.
{"title": "Ligand exchange on a hydrogen-ended face, on Ge(100)-(2×1), with one H on each dimer atom: Zr(NMe₂)₄ binds at Ge–H and loses NMe₂ as HNMe₂", "sort": "ligand exchange on a hydrogen-ended face", "process": "Steps of this sort occur in a precursor's half-cycle of atomic layer deposition. These molecules and this surface are one of many combinations that were calculated for comparison, and need not be a working process.", "equation": "Ge–H* + Zr(NMe₂)₄ → Ge–Zr(NMe₂)₃* + HNMe₂", "notation": "A star marks what is bound to the surface. NMe₂ is dimethylamido.", "surface": "Ge(100)-(2×1), with one H on each dimer atom", "molecules": ["Zr(NMe₂)₄, tetrakis(dimethylamido)zirconium (TDMAZ)", "HNMe₂, dimethylamine"], "series": [{"series": "on several surfaces: Zr(NMe₂)₄ binds at X–H and loses NMe₂ as HNMe₂", "what_changes": "the surface", "here": "Ge(100)-(2×1), with one H on each dimer atom"}, {"series": "on Ge(100)-(2×1), with one H on each dimer atom: M(NMe₂)₄ binds at Ge–H and loses NMe₂ as HNMe₂", "what_changes": "the central atom M", "here": "Zr"}, {"series": "on Ge(100)-(2×1), with one H on each dimer atom: ZrL₄ binds at Ge–H and loses L as HL", "what_changes": "the ligand L", "here": "NMe₂"}, {"series": "on Ge(100)-(2×1), with one H on each dimer atom: a precursor of Zr binds at Ge–H and loses NMe₂ as HNMe₂", "what_changes": "the rest of the precursor", "here": "Zr(NMe₂)₄"}], "method": {"slab": "The slab was cut from the bulk crystal, with 7 atomic layers and an H-capped back. The lowest 2 layers and their H are held. The cell has r²SCAN+rVV10's own lattice constants. For this record DFT relaxed all but the 32 held atoms of the slab's 80 (Ge₅₆H₂₄), in a periodic cell of 11.31 by 11.31 Å at 90° (1.28 nm²) that is 30 Å high.", "dft": "Plane-wave PAW DFT in our DFT code, with a cutoff of 510 eV (around which the plane waves fade out), a 2×2 mesh of k-points shifted from Γ by 0.5 and 0.5 of a step, Gaussian smearing of 0.01 eV and a dipole correction. Each gas is one molecule in a box, at the same cutoff. Structures were converged on r²SCAN+rVV10's own forces, to 0.03 eV/Å unless a doubt says otherwise, by our optimiser, in which a learned potential only chooses the next point. Each energy is then a single point with a search for lower electronic states, magnetic ones included. The values in HSE06-D3(BJ), rev-vdW-DF2, RPBE and ωB97M-V are such single points on r²SCAN+rVV10's structures, and not those methods' own minima or saddles. RPBE has no dispersion term, so can put a state that dispersion binds, as it does a large adsorbed molecule, far too high.", "search": "Paths were searched with the potential PET-MAD (PET-MAD-S 1.6, learned from r²SCAN without spin), with D3(BJ) added. From 2 choices of reacting atoms it relaxed 223 poses with the bonds half made, tried to climb from 32 of them to saddles, and drove the bonds from 20 other starts, and found 28 paths, repeats included. A second learned potential made 140 further searches for saddles and relaxed 200 poses of the adsorbed gas. The path that is given began as the second potential's proposal. 6 of the lowest paths were then tried in DFT. The record gives one that runs downhill from the gas if there is one, and otherwise the lowest, preferring those without side reactions. Each saddle has a negative curvature in DFT, and was followed down on both sides. A lower path, or another reaction altogether, may exist. Any barrier between the gas and the path's start wasn't searched for in DFT.", "zero_point_terms": "They are harmonic, from the vibrations of 19 atoms at and around the reacting bonds, with all the others held. Each is for r²SCAN+rVV10's own states, and needn't suit a method whose value is between others. None is given for a value whose free molecule isn't wholly among those atoms.", "warnings": "The optimiser's points go through the program's interface for dynamics, which can warn of a trajectory's energy whenever the search jumps to an unrelated structure. A real change of electronic state at a given structure shows against its single point, and is then listed as a doubt."}, "known_errors": ["This sort of step hasn't been checked against measurements. Where 17 of our saddles' energies from the gas were set against experiments, mostly for small molecules on silicon and metals, r²SCAN+rVV10 was off by 0.38 eV on average (70% of their mean size), and too low in 16. On the same structures the error was 0.30 eV (55%) in rev-vdW-DF2, 0.28 eV (51%) in RPBE.", "In 97 random steps of this kind, searched with one potential, a second search with twice the tries found a path more than 0.1 eV lower, or one with no barrier, in 16, where barriers averaged 0.9 eV. Three slower ones hadn't ended, and neither search can find a mechanism that wasn't among its routes.", "On our structures, mostly of non-metals, VASP's single points repeated 133 of r²SCAN+rVV10's barriers to 0.008 eV on average (1% of their mean size), and 159 reaction energies to 0.012 eV (1%). A finer k-mesh moved such values by under 0.01 eV on average (under 1%), and by 0.17 eV at most.", "Energies are electronic ones, extrapolated to no smearing, with no zero-point, thermal or entropy terms and no spin–orbit coupling. They hold for this slab and coverage, and the slab's size wasn't varied for this case."], "reacting_bonds": {"site_and_mechanism": "at a GeH bonded to three Ge, with that group's own hydrogen", "bonds_to_form": ["H74–N83", "Zr81–Ge50"], "bonds_to_break": ["Ge50–H74"], "bonds_free_to_break_or_stay": ["Zr81–N83"]}, "outcome": "One saddle was found on the path. The path's largest rise is from the path's end to the products apart.", "values": [{"quantity": "barrier", "definition": "The energy of the saddle less that of the adsorbed complex. The path itself starts 0.06 eV above the latter, and no barrier between those two was calculated.", "eV": {"r²SCAN+rVV10": 0.24, "HSE06-D3(BJ)": 0.32, "rev-vdW-DF2": 0.17, "RPBE": 0.08, "ωB97M-V": 0.51}, "agreement": "The slab's 4 methods with dispersion span 0.34 eV, or 142% of r²SCAN+rVV10's value.", "zero_point_term_to_add_eV": {"r²SCAN+rVV10": -0.03}}, {"quantity": "saddle's energy from the gas", "definition": "The energy of the saddle less that of the reactants apart. It's negative where the saddle lies below the gas's level.", "eV": {"r²SCAN+rVV10": -0.46, "HSE06-D3(BJ)": -0.56, "rev-vdW-DF2": -0.44, "RPBE": 0.77, "ωB97M-V": -0.31}, "agreement": "The slab's 4 methods with dispersion agree on the sign, and span 0.25 eV, or 54% of r²SCAN+rVV10's value. RPBE, without dispersion, has the opposite sign to r²SCAN+rVV10."}, {"quantity": "reverse barrier", "definition": "The energy of the saddle less that of the path's end. In RPBE, another of the path's saddles or minima gives a larger value, which is the one given.", "eV": {"r²SCAN+rVV10": 0.6, "HSE06-D3(BJ)": 0.67, "rev-vdW-DF2": 0.53, "RPBE": 0.3, "ωB97M-V": 0.77}, "agreement": "The slab's 4 methods with dispersion span 0.24 eV, or 40% of r²SCAN+rVV10's value.", "zero_point_term_to_add_eV": {"r²SCAN+rVV10": -0.22}}, {"quantity": "largest rise", "definition": "Each method's own largest rise from one state to a later one, between the reactants and the products, among the states that it calculated. In r²SCAN+rVV10 it's from the path's end to the products apart.", "eV": {"r²SCAN+rVV10": 0.52, "HSE06-D3(BJ)": 0.42, "rev-vdW-DF2": 0.44, "RPBE": 0.77, "ωB97M-V": 0.51}, "agreement": "The slab's 4 methods with dispersion span 0.10 eV, or 19% of r²SCAN+rVV10's value.", "zero_point_term_to_add_eV": {"r²SCAN+rVV10": -0.07}}, {"quantity": "adsorption energy", "definition": "The energy of the adsorbed complex less that of the reactants apart. It's negative where the gas binds, before it reacts. Only places near the reacting sites were searched.", "eV": {"r²SCAN+rVV10": -0.7, "HSE06-D3(BJ)": -0.88, "rev-vdW-DF2": -0.6, "RPBE": 0.68, "ωB97M-V": -0.82}, "agreement": "The slab's 4 methods with dispersion agree on the sign, and span 0.28 eV, or 40% of r²SCAN+rVV10's value. RPBE, without dispersion, has the opposite sign to r²SCAN+rVV10."}, {"quantity": "reaction energy", "definition": "The energy of the products apart less that of the reactants apart. It's negative where the step releases energy. The surface after was relaxed from this path's end, and may not be in its lowest form.", "eV": {"r²SCAN+rVV10": -0.55, "HSE06-D3(BJ)": -0.81, "rev-vdW-DF2": -0.53, "RPBE": 0.18, "ωB97M-V": -0.58}, "agreement": "The slab's 4 methods with dispersion agree on the sign, and span 0.28 eV, or 51% of r²SCAN+rVV10's value. RPBE, without dispersion, has the opposite sign to r²SCAN+rVV10."}, {"quantity": "reaction energy before anything leaves", "definition": "The energy of the path's end less that of the reactants apart.", "eV": {"r²SCAN+rVV10": -1.06, "HSE06-D3(BJ)": -1.23, "rev-vdW-DF2": -0.97, "RPBE": 0.6, "ωB97M-V": -1.09}, "agreement": "The slab's 4 methods with dispersion agree on the sign, and span 0.26 eV, or 25% of r²SCAN+rVV10's value. RPBE, without dispersion, has the opposite sign to r²SCAN+rVV10."}, {"quantity": "desorption energy of what leaves", "definition": "The energy of the products apart less that of the path's end. It includes the surface's relaxation afterwards, and no barrier to it was searched for.", "eV": {"r²SCAN+rVV10": 0.52, "HSE06-D3(BJ)": 0.42, "rev-vdW-DF2": 0.44, "RPBE": -0.42, "ωB97M-V": 0.5}, "agreement": "The slab's 4 methods with dispersion agree on the sign, and span 0.10 eV, or 19% of r²SCAN+rVV10's value. RPBE, without dispersion, has the opposite sign to r²SCAN+rVV10.", "zero_point_term_to_add_eV": {"r²SCAN+rVV10": -0.07}}], "rate_constants": {"about": "log₁₀ of rates in s⁻¹ over one saddle at one site, by harmonic transition-state theory. Each takes its method's energies, and r²SCAN+rVV10's quantum vibrations of the atoms that the zero-point terms cover, with those under 50 cm⁻¹ raised to that. The spread is that of the methods with dispersion. It isn't the whole error, since tunnelling, other paths, anharmonic motion and the other atoms' entropy are left out. None is given where a barrier is too low for the theory, or from a molecule that the method binds by under 3kT. They haven't been checked against measurements, and aren't rates of growth or etching.", "tables": [{"of": "From the adsorbed complex over the saddle. The molecule can desorb instead, so this doesn't rank gases by how readily they react. Another stretch of the step rises by more than this barrier, so the whole step can be slower.", "rates": [{"celsius": 100, "log10_per_second": {"r²SCAN+rVV10": 9.7, "HSE06-D3(BJ)": 8.7, "rev-vdW-DF2": 10.6, "RPBE": null, "ωB97M-V": 6.1}, "spread_in_decades": 4.5}, {"celsius": 200, "log10_per_second": {"r²SCAN+rVV10": 10.3, "HSE06-D3(BJ)": 9.5, "rev-vdW-DF2": 11.1, "RPBE": null, "ωB97M-V": 7.5}, "spread_in_decades": 3.6}, {"celsius": 300, "log10_per_second": {"r²SCAN+rVV10": 10.7, "HSE06-D3(BJ)": 10.1, "rev-vdW-DF2": 11.4, "RPBE": null, "ωB97M-V": 8.4}, "spread_in_decades": 3.0}, {"celsius": 400, "log10_per_second": {"r²SCAN+rVV10": 11.0, "HSE06-D3(BJ)": 10.4, "rev-vdW-DF2": 11.5, "RPBE": null, "ωB97M-V": 9.0}, "spread_in_decades": 2.5}]}, {"of": "Backwards from the path's end over the saddle. The molecule can desorb instead, so this doesn't rank gases by how readily they react. In RPBE another saddle or minimum gives a larger rise, so there the step is probably slower.", "rates": [{"celsius": 100, "log10_per_second": {"r²SCAN+rVV10": 7.3, "HSE06-D3(BJ)": 6.4, "rev-vdW-DF2": 8.2, "RPBE": null, "ωB97M-V": 5.0}, "spread_in_decades": 3.2}, {"celsius": 200, "log10_per_second": {"r²SCAN+rVV10": 8.5, "HSE06-D3(BJ)": 7.7, "rev-vdW-DF2": 9.2, "RPBE": null, "ωB97M-V": 6.7}, "spread_in_decades": 2.5}, {"celsius": 300, "log10_per_second": {"r²SCAN+rVV10": 9.2, "HSE06-D3(BJ)": 8.6, "rev-vdW-DF2": 9.8, "RPBE": null, "ωB97M-V": 7.7}, "spread_in_decades": 2.1}, {"celsius": 400, "log10_per_second": {"r²SCAN+rVV10": 9.8, "HSE06-D3(BJ)": 9.3, "rev-vdW-DF2": 10.3, "RPBE": null, "ωB97M-V": 8.5}, "spread_in_decades": 1.8}]}]}, "notes": ["Where two minima follow each other on the path, the saddle between them wasn't located. They can differ in conformation or in bonding.", "A separate search over sites and conformers found no product of this equation alone that lies more than 0.05 eV below this path's."], "states": {"about": "All of these are r²SCAN+rVV10's, unless a key names another method. An atom's number is its place in the cell, and a bonded neighbour is any atom within about 1.3 times the sum of the covalent radii, which at a saddle can be a mere contact. Energies count from the surface before the step, with any arriving gas far away. An imaginary wavenumber is from DFT's curvature along a direction that the optimiser's model gave, so its size is a lower limit. Stiff vibrations are the harmonic ones above 1300 cm⁻¹, of the atoms around the reacting bonds alone. Bader's charges are left out where their basins were doubtful, and on a slab with covalent bonds between like atoms, where their signs can mislead. Löwdin's are on another scale, and are too positive by the electrons that their orbitals miss, as their mean shows. A slab's gap and edges are those of the whole thin slab at its k-points, surface states and underside included, so they aren't the material's own. Those points omit Γ, so they can overstate even the slab's gap, and serve only to compare states. Where a molecule has no bound empty level, its LUMO is a state of its box. The dipole is the whole cell's, and is positive where its positive end is on top.", "in_order": [{"state": "the surface before the step", "is": "a minimum", "lengths_Å": {"Ge50–H74": 1.54}, "stiff_vibrations_per_cm": [2048, 2056], "bonded_neighbours_Å": {"Ge50": "H74 1.54, Ge42 2.45, Ge47 2.45, Ge53 2.50", "H74": "Ge50 1.54"}, "loewdin_charges_e": {"Ge50": 0.1, "H74": -0.02, "mean of all atoms": 0.03}, "gap_eV": {"r²SCAN+rVV10": 1.39, "HSE06-D3(BJ)": 1.79}, "band_edges_from_the_vacuum_eV": {"r²SCAN+rVV10": {"highest_filled": -4.93, "lowest_empty": -3.54}, "HSE06-D3(BJ)": {"highest_filled": -5.11, "lowest_empty": -3.32}}, "dipole_e_Å": -0.01}, {"state": "the arriving gas", "is": "a molecule of ZrC₈H₂₄N₄", "lengths_Å": {"Zr81–N83": 2.06}, "bonded_neighbours_Å": {"Zr81": "N110 2.06, N92 2.06, N83 2.06, N101 2.06", "N83": "C84 1.44, C82 1.45, Zr81 2.06"}, "loewdin_charges_e": {"Zr81": 1.33, "N83": -0.44, "mean of all atoms": 0.04}, "homo_lumo_gap_eV": {"r²SCAN+rVV10": 4.13, "HSE06-D3(BJ)": 4.75}}, {"state": "the adsorbed complex", "is": "a minimum off the path, the lowest that was found with the gas whole, which may lie at another site", "energy_eV": -0.7, "lengths_Å": {"Zr81–N83": 2.06, "Zr81–H74": 3.15, "H104–Ge43": 3.0}, "bonded_neighbours_Å": {"Ge43": "Ge35 2.45, Ge51 2.45, Ge54 2.45, Ge34 2.48", "H74": "Ge50 1.54", "Zr81": "N101 2.05, N83 2.06, N92 2.06, N110 2.07", "N83": "C84 1.44, C82 1.45, Zr81 2.06", "H104": "C100 1.10"}, "loewdin_charges_e": {"Ge43": 0.0, "H74": -0.04, "Zr81": 1.31, "N83": -0.41, "H104": 0.15, "mean of all atoms": 0.03}, "gap_eV": {"r²SCAN+rVV10": 1.35, "HSE06-D3(BJ)": 1.78}, "dipole_e_Å": 0.12}, {"state": "the path's start", "is": "a minimum", "energy_eV": -0.64, "lengths_Å": {"H74–N83": 2.31, "Zr81–Ge50": 4.65, "Ge50–H74": 1.54, "Zr81–N83": 2.09}}, {"state": "the saddle", "is": "a saddle", "energy_eV": -0.46, "lengths_Å": {"H74–N83": 1.49, "Zr81–Ge50": 4.42, "Ge50–H74": 1.72, "Zr81–N83": 2.16}, "angles_deg": {"Ge50–H74–N83": 164, "Zr81–N83–H74": 102, "H74–Ge50–Zr81": 20, "N83–Zr81–Ge50": 43}, "imaginary_wavenumber_per_cm": 677, "bonded_neighbours_Å": {"Ge50": "H74 1.72, Ge42 2.46, Ge47 2.46, Ge53 2.51", "H74": "Ge50 1.72", "Zr81": "N92 2.03, N110 2.04, N101 2.04, N83 2.16, C91 2.87", "N83": "C84 1.46, C82 1.46, Zr81 2.16"}, "loewdin_charges_e": {"Ge50": -0.09, "H74": 0.09, "Zr81": 1.33, "N83": -0.4, "mean of all atoms": 0.03}, "gap_eV": {"r²SCAN+rVV10": 1.37, "HSE06-D3(BJ)": 1.77}, "dipole_e_Å": 0.82}, {"state": "intermediate 1", "is": "a minimum", "energy_eV": -0.74, "lengths_Å": {"H74–N83": 1.07, "Zr81–Ge50": 4.37, "Ge50–H74": 2.19, "Zr81–N83": 2.26}, "bonded_neighbours_Å": {"Ge50": "Ge42 2.48, Ge47 2.49, Ge53 2.53", "H74": "N83 1.07", "Zr81": "N92 2.02, N110 2.02, N101 2.04, N83 2.26, C91 2.86, C109 2.88", "N83": "H74 1.07, C82 1.48, C84 1.48, Zr81 2.26"}, "loewdin_charges_e": {"Ge50": -0.3, "H74": 0.25, "Zr81": 1.31, "N83": -0.36, "mean of all atoms": 0.03}, "gap_eV": {"r²SCAN+rVV10": 1.35, "HSE06-D3(BJ)": 1.74}, "dipole_e_Å": 1.44}, {"state": "the path's end", "is": "a minimum", "energy_eV": -1.06, "lengths_Å": {"H74–N83": 1.02, "Zr81–Ge50": 3.08, "Ge50–H74": 2.8, "Zr81–N83": 2.37}, "bonded_neighbours_Å": {"Ge50": "Ge47 2.50, Ge42 2.52, Ge53 2.53, Zr81 3.08", "H74": "N83 1.02", "Zr81": "N110 2.03, N92 2.03, N101 2.09, N83 2.37, C91 2.80, C109 2.85, Ge50 3.08", "N83": "H74 1.02, C84 1.47, C82 1.48, Zr81 2.37"}, "loewdin_charges_e": {"Ge50": -0.31, "H74": 0.32, "Zr81": 1.26, "N83": -0.33, "mean of all atoms": 0.03}, "gap_eV": {"r²SCAN+rVV10": 1.35, "HSE06-D3(BJ)": 1.75}, "dipole_e_Å": 0.79}, {"state": "the surface after the step", "is": "a minimum", "lengths_Å": {"Zr81–Ge50": 2.83}, "stiff_vibrations_per_cm": [2027], "bonded_neighbours_Å": {"Ge50": "Ge42 2.48, Ge47 2.48, Ge53 2.54, Zr81 2.83", "Zr81": "N101 2.02, N92 2.02, N110 2.03, Ge50 2.83, C100 2.87, C109 2.87"}, "loewdin_charges_e": {"Ge50": -0.29, "Zr81": 1.2, "mean of all atoms": 0.03}, "gap_eV": {"r²SCAN+rVV10": 1.36, "HSE06-D3(BJ)": 1.76}, "band_edges_from_the_vacuum_eV": {"r²SCAN+rVV10": {"highest_filled": -3.96, "lowest_empty": -2.6}, "HSE06-D3(BJ)": {"highest_filled": -4.17, "lowest_empty": -2.41}}, "dipole_e_Å": 0.67}, {"state": "the leaving gas", "is": "a molecule of C₂H₇N", "lengths_Å": {"H74–N83": 1.01}, "bonded_neighbours_Å": {"H74": "N83 1.01", "N83": "H74 1.01, C82 1.45, C84 1.45"}, "loewdin_charges_e": {"H74": 0.31, "N83": -0.41, "mean of all atoms": 0.04}, "homo_lumo_gap_eV": {"r²SCAN+rVV10": 5.15, "HSE06-D3(BJ)": 5.61}}]}, "structures": {"about": "Positions in Å of the reacting groups and the atoms that hold them, with the vacuum along +z. The slab is periodic in its plane, so two bonded atoms may be printed a cell apart. The minima and saddles are r²SCAN+rVV10's.", "the path's start": "Ge42 7.17 6.99 14.00; Ge47 9.98 9.81 14.01; Ge50 9.02 7.94 15.28; Ge53 10.79 6.18 15.24; H74 8.66 8.28 16.74; Zr81 8.65 8.25 19.90; C82 8.00 10.66 18.01; N83 7.59 9.36 18.48; C84 6.32 8.96 17.92; H85 8.07 10.68 16.90; H86 7.28 11.45 18.29; H87 8.98 10.93 18.41; H88 5.51 9.64 18.21; H89 6.05 7.95 18.25; H90 6.35 8.94 16.82; C91 11.29 8.40 18.67; N92 10.59 8.88 19.84; C93 11.40 9.74 20.66; H94 12.17 7.79 18.92; H95 10.64 7.77 18.05; H96 11.64 9.22 18.02; H97 10.84 10.07 21.53; H98 11.74 10.63 20.11; H99 12.31 9.22 21.02; C100 7.61 10.17 21.97; N101 7.88 8.77 21.73; C102 7.39 7.93 22.79; H103 7.97 10.79 21.14; H104 8.12 10.53 22.88; H105 6.54 10.38 22.09; H106 7.61 6.88 22.58; H107 7.87 8.18 23.75; H108 6.31 8.03 22.94; C109 7.08 5.72 19.82; N110 8.43 6.22 19.63; C111 9.35 5.18 19.25; H112 6.40 6.52 20.13; H113 6.66 5.29 18.89; H114 7.04 4.94 20.60; H115 10.36 5.58 19.14; H116 9.39 4.38 20.00; H117 9.07 4.71 18.29", "the saddle": "Ge42 7.20 7.02 14.02; Ge47 9.95 9.76 14.02; Ge50 8.98 7.99 15.42; Ge53 10.76 6.21 15.26; H74 8.49 8.48 17.00; Zr81 8.74 8.17 19.83; C82 8.11 10.53 17.83; N83 7.80 9.14 18.14; C84 6.43 8.81 17.77; H85 8.01 10.72 16.75; H86 7.44 11.22 18.34; H87 9.14 10.76 18.11; H88 5.70 9.42 18.32; H89 6.22 7.75 17.97; H90 6.26 8.97 16.70; C91 11.37 8.37 18.69; N92 10.63 8.90 19.82; C93 11.39 9.85 20.59; H94 12.25 7.80 19.00; H95 10.74 7.68 18.09; H96 11.70 9.16 18.00; H97 10.79 10.23 21.42; H98 11.70 10.71 19.97; H99 12.30 9.40 21.00; C100 7.73 10.21 21.67; N101 7.76 8.77 21.52; C102 7.04 8.08 22.57; H103 8.28 10.70 20.85; H104 8.20 10.53 22.60; H105 6.70 10.60 21.65; H106 7.08 7.00 22.42; H107 7.47 8.30 23.56; H108 5.98 8.38 22.60; C109 7.26 5.65 19.70; N110 8.61 6.15 19.59; C111 9.56 5.11 19.26; H112 6.56 6.46 19.95; H113 6.91 5.19 18.77; H114 7.17 4.90 20.50; H115 10.57 5.51 19.19; H116 9.56 4.32 20.03; H117 9.32 4.63 18.30", "the path's end": "Ge42 7.24 7.06 14.11; Ge47 9.93 9.73 14.05; Ge50 9.02 8.02 15.62; Ge53 10.76 6.21 15.29; H74 7.22 9.55 17.13; Zr81 9.28 8.33 18.67; C82 8.21 11.11 17.97; N83 7.53 9.80 18.07; C84 6.35 9.87 18.95; H85 7.52 11.89 17.63; H86 8.59 11.39 18.96; H87 9.04 11.04 17.26; H88 6.67 10.14 19.95; H89 5.87 8.89 18.99; H90 5.62 10.60 18.58; C91 12.03 7.90 18.92; N92 11.17 9.06 18.75; C93 11.86 10.28 19.08; H94 12.39 7.80 19.96; H95 11.49 6.97 18.66; H96 12.89 7.93 18.25; H97 11.21 11.15 18.94; H98 12.74 10.43 18.45; H99 12.20 10.27 20.13; C100 9.14 9.98 21.35; N101 8.74 8.78 20.64; C102 7.85 7.99 21.46; H103 9.85 10.57 20.77; H104 9.62 9.73 22.31; H105 8.28 10.63 21.59; H106 7.58 7.07 20.96; H107 8.32 7.73 22.42; H108 6.92 8.54 21.71; C109 7.66 5.99 18.43; N110 8.99 6.33 18.88; C111 9.68 5.19 19.42; H112 7.14 6.87 18.02; H113 7.69 5.25 17.62; H114 7.03 5.58 19.23; H115 10.65 5.48 19.84; H116 9.10 4.73 20.24; H117 9.85 4.42 18.66"}, "run_times": ["search for the step's paths with the learned potential PET-MAD and D3(BJ) (117 atoms): 4,039 s on 16 vCPUs (AMD EPYC).", "first guesses at the step's saddles with the learned potential PET-MAD and D3(BJ) (117 atoms): 346 s on 16 vCPUs (Intel Xeon).", "searches for saddles and their ends with a learned potential, and not DFT, 3 runs (117 atoms): 6 to 97 s each on one shared H100.", "turning groups about their bonds, with no energies: 3 s on 4 vCPUs (AMD EPYC).", "relaxations with a learned potential, and not DFT, 2 runs (107 to 117 atoms): 13 to 35 s each on one shared H100.", "checks of the proposed structures with the learned potential PET-MAD and D3(BJ), 2 runs (117 atoms): 111 to 442 s each on 8 vCPUs (AMD EPYC).", "r²SCAN+rVV10 relaxation in our DFT code, with the learned potential PET-MAD choosing the steps, 10 runs (80 to 117 atoms): 62 to 500 s each on 16 vCPUs (AMD EPYC, Intel Xeon).", "r²SCAN+rVV10 single point in our DFT code, with a search for lower electronic states, 14 runs (80 to 117 atoms): 179 to 884 s each on 16 vCPUs (AMD EPYC, Intel Xeon).", "r²SCAN+rVV10 relaxation of a molecule in our DFT code, with the learned potential PET-MAD choosing the steps (37 atoms): 69 s on 16 vCPUs (AMD EPYC).", "r²SCAN+rVV10 single point of a molecule in our DFT code, with a search for lower electronic states (37 atoms): 40 s on 16 vCPUs (AMD EPYC).", "r²SCAN+rVV10 search for saddles and their ends in our DFT code, with the learned potential PET-MAD choosing the steps (117 atoms): 5,622 s on 16 vCPUs (Intel Xeon).", "search for the lowest product with the learned potential PET-MAD and D3(BJ) (117 atoms): 566 s on 16 vCPUs (AMD EPYC).", "r²SCAN+rVV10 relaxation of a molecule in our DFT code, with the learned potential PET-MAD choosing the steps, 2 runs (10 atoms): 21 to 44 s each on 8 vCPUs (AMD EPYC).", "r²SCAN+rVV10 single point of a molecule in our DFT code, with a search for lower electronic states, 2 runs (10 atoms): 21 to 35 s each on 8 vCPUs (AMD EPYC, AMD EPYC 9755).", "rev-vdW-DF2 single point of a molecule in our DFT code, with a search for lower electronic states (37 atoms): 26 s on 16 vCPUs (AMD EPYC).", "RPBE single point of a molecule in our DFT code, with a search for lower electronic states (37 atoms): 18 s on 16 vCPUs (AMD EPYC).", "HSE06-D3(BJ) single point of a molecule in our DFT code, with a search for lower electronic states (37 atoms): 15 s on one H200.", "ωB97M-V single point of a molecule in our DFT code, with a search for lower electronic states (37 atoms): 28 s on one H100.", "rev-vdW-DF2 single point of a molecule in our DFT code, with a search for lower electronic states (10 atoms): 17 s on 8 vCPUs (AMD EPYC).", "RPBE single point of a molecule in our DFT code, with a search for lower electronic states (10 atoms): 8 s on 8 vCPUs (AMD EPYC).", "HSE06-D3(BJ) single point of a molecule in our DFT code, with a search for lower electronic states (10 atoms): 21 s on 8 vCPUs (AMD EPYC).", "ωB97M-V single point of a molecule in our DFT code, with a search for lower electronic states (10 atoms): 118 s on 8 vCPUs (Intel Xeon).", "rev-vdW-DF2 single point in our DFT code, with a search for lower electronic states (80 atoms): 116 s on 16 vCPUs (Intel Xeon).", "RPBE single point in our DFT code, with a search for lower electronic states (80 atoms): 105 s on 16 vCPUs (AMD EPYC).", "HSE06-D3(BJ) single point in our DFT code, with a search for lower electronic states (80 atoms): 20 s on one H200.", "ωB97M-V single point in our DFT code, with a search for lower electronic states (80 atoms): 57 s on one H100.", "rev-vdW-DF2 single points on 5 structures in our DFT code, with a search for lower electronic states (117 atoms): 658 s on 16 vCPUs (Intel Xeon).", "RPBE single points on 5 structures in our DFT code, with a search for lower electronic states (117 atoms): 908 s on 16 vCPUs (AMD EPYC 9755).", "HSE06-D3(BJ) single points on 5 structures in our DFT code, with a search for lower electronic states (117 atoms): 144 s on one H100.", "ωB97M-V single points on 5 structures in our DFT code, with a search for lower electronic states (117 atoms): 356 s on one H100.", "r²SCAN+rVV10 force constants by finite differences in our DFT code, 7 runs (37 to 117 atoms): 702 to 4,147 s each on 16 vCPUs (AMD EPYC, AMD EPYC 9755, Intel Xeon).", "r²SCAN+rVV10 force constants by finite differences in our DFT code (10 atoms): 163 s on 8 vCPUs (AMD EPYC)."]}